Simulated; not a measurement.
{"formula": "La2Zn2InGa", "space_group": "P3m1", "property": "electric field gradients and quadrupole couplings", "method": {"name": "r²SCAN", "program": "dft", "known_error": "In our tests on 74 crystals, 83 quadrupole couplings of various elements lay typically 10% from the measured ones, and within 25% four times in five, though small ones can be far off."}, "notes": ["The gradients are for atoms at rest. Vzz is the tensor's principal value of largest size. A coupling is the size of eQVzz/h, for the isotope's tabulated quadrupole moment Q (Stone, IAEA, INDC(NDS)-0833, 2021). A site's number counts its element's sites in the structure's order.", "Spin–orbit coupling is left out, which can move the gradients at and beside In. In our tests it moved some heavy elements' by next to nothing, and Bi's in Bi₂Se₃ by over half."], "values": {"sites": {"La1": {"Vzz_1e21_V_per_m2": -1.22, "asymmetry": 0.0, "isotope": "139La", "quadrupole_coupling_size_MHz": 6.06, "highest_NQR_line_MHz": 1.3}, "La2": {"Vzz_1e21_V_per_m2": -1.01, "asymmetry": 0.0, "isotope": "139La", "quadrupole_coupling_size_MHz": 5.04, "highest_NQR_line_MHz": 1.08}, "Zn1": {"Vzz_1e21_V_per_m2": 4.14, "asymmetry": 0.0, "isotope": "67Zn", "quadrupole_coupling_size_MHz": 12.2, "highest_NQR_line_MHz": 3.66}, "Zn2": {"Vzz_1e21_V_per_m2": 4.44, "asymmetry": 0.0, "isotope": "67Zn", "quadrupole_coupling_size_MHz": 13.1, "highest_NQR_line_MHz": 3.93}, "In": {"Vzz_1e21_V_per_m2": 7.79, "asymmetry": 0.0, "isotope": "115In", "quadrupole_coupling_size_MHz": 145, "highest_NQR_line_MHz": 24.2}, "Ga": {"Vzz_1e21_V_per_m2": 3.43, "asymmetry": 0.0, "Vzz_axis": "along c", "isotope": "69Ga", "quadrupole_coupling_size_MHz": 14.2, "highest_NQR_line_MHz": 7.09}}}, "structure": {"cell": {"a": 4.666, "c": 7.791}, "sites": [["La", "1a", 0, 0, 0], ["La", "1a", 0, 0, 0.4853], ["Zn", "1b", "1/3", "2/3", 0.2082], ["Zn", "1c", "2/3", "1/3", 0.6947], ["In", "1b", "1/3", "2/3", 0.7682], ["Ga", "1c", "2/3", "1/3", 0.2764]], "relaxed_in": "r²SCAN", "starting_structure": "a calculated one from the Open Quantum Materials Database"}, "ground_state": {"method": "r²SCAN", "program": "dft", "energy_above_hull_meV_per_atom": 13, "magnetic_order": "none"}, "notes_on_the_results": {"notes": ["By Löwdin's projections, Ga's p orbital along the axis of Vzz holds 0.88 electrons, and the two across it 0.97 each on average. These counts move charge from anions to cations, so they compare only between sites with like neighbours, and to about 0.03 electron. In our tests an imbalance of under 0.2 electron followed the gradient poorly.", "At La1, La2, Zn1, Zn2 and In, a coarser mesh of k-points may change the gradient by up to a quarter, or by 0.04 × 10²¹ V/m² where it is small."]}, "run_times": {"this_property": ["r²SCAN single point with electric field gradients (6 atoms, 3,300 k-points): 28 s on 16 vCPUs (AMD EPYC).", "r²SCAN single point with electric field gradients (6 atoms, 1,536 k-points): 40 s on 4 vCPUs (AMD EPYC).", "r²SCAN single point (6 atoms, 756 k-points): 29 s on 4 vCPUs (AMD EPYC).", "Together these used 12 vCPU-minutes."]}}